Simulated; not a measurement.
{"formula": "Mg5Pd10Si16", "space_group": "F-43m", "property": "electron–phonon coupling and superconductivity", "method": {"name": "An attempt at harmonic phonons and their coupling to the electrons by linear response in r²SCAN, without spin–orbit coupling, and then at the isotropic Eliashberg equations, with an assumed μ* of 0.13, the conventional value (arXiv:cond-mat/9604124), which we take at the phonons' root mean square energy", "program": "dft"}, "notes": ["The DFT code relaxed the crystal again in r²SCAN, where its volume is the same. Linear response gave its harmonic phonons and their coupling to the electrons, on a mesh that stands for a supercell 13 Å wide. The electrons' smearing of 0.4 eV, with which the phonons were calculated, can hide a weak charge-density wave. For the sums over the Fermi surface, the phonons and their coupling were interpolated onto a much denser mesh."], "caution": "Some of these results are doubtful; see the notes after them.", "structure": {"cell": {"a": 12.579}, "sites": [["Mg", "4a", 0, 0, 0], ["Mg", "16e", 0.3464, 0.3464, 0.3464], ["Pd", "16e", 0.1271, 0.1271, 0.1271], ["Pd", "24f", 0.2637, 0, 0], ["Si", "16e", 0.5717, 0.5717, 0.5717], ["Si", "48h", 0.1838, 0.1838, 0.955]], "relaxed_in": "r²SCAN", "starting_structure": "a measured one from the Crystallography Open Database"}, "values": {"electron_phonon_coupling_lambda": null, "superconducting_temperature_K": null}, "ground_state": {"method": "r²SCAN", "program": "dft", "energy_above_hull_meV_per_atom": 3, "magnetic_order": "none"}, "notes_on_the_results": {"notes": ["No value is given. It is a semimetal or a poor metal, with a plasma energy of 1.3 eV in r²SCAN, whose few carriers depend too much on the functional and the mesh.", "λ isn't converged: on half as many points along each axis of the mesh for the Fermi surface, it differs by 49%. The run's numbers follow all the same. They may be far off.", "Coupling: λ = 0.38, with 0.25 states per eV per atom at r²SCAN's Fermi level. The density of states is averaged over much less than 0.1 eV, and a mean over that range differs from it. The phonons that couple have a logarithmic mean of 22.1 meV and a root mean square of 27.5 meV, so λ⟨ω²⟩ = 288 meV². That product goes inversely as the mass of the atoms that move, so it weighs light atoms most, and compares the strength of scattering only between crystals of like masses. The highest phonon is 60.7 meV.", "Phonons under 23.6 meV give half of λ. By wavevector, the 42% of the zone that couples most strongly gives half. The three lowest of the 93 branches give 6%. By the atoms that move, Mg gives 0.06, Pd gives 0.14 and Si gives 0.18.", "Transition: the isotropic Eliashberg equations give 0.27 K with an assumed repulsion of μ* = 0.13 at the phonons' root mean square energy, 0.72 K with 0.10 and none down to 0.1 K with 0.16. McMillan's formula gives 0.32 K, and Allen and Dynes's 0.33 K.", "The anisotropic equations, which let the gap vary over the Fermi surface as it can in a clean crystal, and follow the density of states away from the Fermi level, give 0.29 K. At a quarter of that temperature, the middle 90% of the states at the Fermi level have gaps of 0.039 to 0.051 meV, a spread of 27% of their mean. With a transition under 1 K, that spread is unsure, and isn't among the values.", "The coupling makes the electrons 1 + λ = 1.38 times as heavy, and with that their heat capacity over the temperature is γ = 25.39 mJ/(mol K²) per formula unit. The bands alone give a plasma energy of E = 1.3 eV and a Fermi speed of v = 0.20 × 10⁶ m/s, in the mean over directions. Without defects, the London penetration depth is then ħc√(1 + λ)/E = 182 nm. Mitrović's fit gives a superconducting gap of Δ = 0.0418 meV for the isotropic transition, and so a coherence length of ħv/(πΔ(1 + λ)) = 723 nm.", "With an eighth of the points on the mesh for the Fermi surface, λ comes out 49% higher, and the transition 2.8 K higher. That is usually mostly the coarser mesh's own error, and no error bar. The full mesh's density of states is within 3% of the converged one. The phonons' own mesh wasn't refined. At q = (0.5, 0.5, 0.5) in the reciprocal axes of the cell that is given, where a distortion would double the primitive cell, the phonons are merely interpolated, so an instability there could be missed."], "on_the_method": {"known_error": "In our tests on 39 superconductors it gave 0.3 to 5.5 times the measured transition temperature, and typically 1.3 times, on 20 its λ was typically 1.5 times the value inferred from experiment, and a few metals that hardly superconduct, or don't, got transitions of up to 12 K. Those runs had passed the checks that this one failed."}}, "run_times": {"this_property": ["r²SCAN single point (31 atoms, 3×3×3 k-mesh): 14 s on 4 vCPUs (AMD EPYC).", "r²SCAN single point (31 atoms, 6×6×6 k-mesh): 13 s on 16 vCPUs (AMD EPYC).", "r²SCAN relaxation (31 atoms, 5×5×5 k-mesh, 3 steps): 16 s on 16 vCPUs (AMD EPYC).", "r²SCAN DFPT electron–phonon coupling with its ground state, Boltzmann resistivity and Eliashberg equations (31 atoms, 108 k-points, 4-point q-mesh, 2,048-point fine k- and q-mesh): 11 h on 60 vCPUs (Intel Xeon).", "Together these used 634 vCPU-hours."]}}